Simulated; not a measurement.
{"step": "hfac* + HI* → Hhfac* + I*", "abbreviations": {"Hhfac": "hexafluoroacetylacetone (enol), C5H2O2F6", "hfac": "hexafluoroacetylacetonate, C5HO2F6"}, "face": "Rh(111)", "about": "Part of a network of reactions for the thermal atomic layer deposition of Rh on itself. The slab was cut from the crystal at rev-vdW-DF2's lattice (a = 3.811 Å), and is 6.6 Å thick, with its lowest 50% of atoms held. In rev-vdW-DF2's tests of this slab with Cl, CO and an adatom, a finer k-mesh than the energies' moved an energy of adsorption by up to 0.01 eV (0.6%), a wider cell (where the site was the same) by 0.04 eV (2.1%), and more held layers by 0.06 eV (3.0%), where the percentages are of those energies' mean size. The clean slab has no moment in rev-vdW-DF2, but r²SCAN+rVV10 has a magnetic state that is 3 meV an atom lower, which isn't used.", "method": "Plane-wave PAW DFT in our DFT code. rev-vdW-DF2 made the structures and vibrations, from starts that learned potentials proposed, and r²SCAN+rVV10, optB88-vdW and RPBE are single points on those structures. optB88-vdW is close kin to rev-vdW-DF2, so their agreement shows little, and RPBE has no dispersion, so it binds large fragments too weakly. A star marks what is adsorbed. Each fragment is alone in its cell on a clean face, where a film that grows is crowded and rough. Energies are electronic, with no zero-point energy unless they say so. The slab is Rh100, with its lowest 50 atoms held, in a cell of 1.57 nm² by 25 Å, with a dipole correction. Its k-mesh is 2×2 shifted for structures and 3×3 for energies, which are extrapolated from a Gaussian smearing of 0.2 eV. Each energy had a search for lower electronic states. rev-vdW-DF2's also tested for a magnet, and the other methods have spin only where it found one. Wavenumbers are with the slab held still, so by the reduced mass the stretch of a bond to one of its atoms is too low, by up to about half where that atom is much the lighter. Reactants and products are each at their lowest found, and apart, from runs that aren't among those timed here. Atoms count as bonded within 1.22 times the sum of their covalent radii plus 0.1 Å, and hollows of different stacking aren't told apart.", "search": "The learned potential PET-MAD began 36 scans and 80 guesses with the bonds half made, and refined the lowest, which it also tried at 24 other places. Another learned potential climbed from 32 copies of the lowest tops. DFT tried 3 of the lowest paths, and a lower one may exist. Moves between sites and conformers are taken to be faster than the step. One calculator jumped between all these structures, which is the likely cause of any warning on its trajectory's energy.", "known_errors": ["Against 15 barriers of small molecules on Ru, Rh, Ir and NiAl, derived from measurements (three are those of functionals that match molecular beams, one of them RPBE), the mean absolute error was 0.41 eV (46% of the mean size) in rev-vdW-DF2, 0.50 (55%) in r²SCAN+rVV10, 0.35 (39%) in optB88-vdW and 0.16 (18%) in RPBE. On average rev-vdW-DF2 put the 7 from the gas 0.56 eV (77%) too low, the 5 splittings on the surface 0.29 eV (31%) too low and the 3 recombinations 0.28 eV (22%) too high. In rev-vdW-DF2, 29 differences between them of over 0.2 eV (0.87 on average) were 58% off, and 86% had the right sign. So rev-vdW-DF2 missed our pass mark (0.2 eV and 25%, with differences under 50% off and 85% right in sign). RPBE met it. Trends between faces are barely tested. No measured case had a halogen, a precursor or a large ligand, or was on Mo or a silicide.", "A random 162 steps were searched again on PET-MAD alone, about three times as hard and from another seed. In rev-vdW-DF2 its top was over 0.1 eV lower (about 14% of a typical barrier) in 24, and that much higher in 11. Only 10 of the lower ones were converged saddles that lead to the products, and those were at most 0.5 eV lower.", "As a test of the program alone, VASP made r²SCAN+rVV10 single points on the same structures for 1099 steps of smaller fragments without spin. Its barriers differed from our DFT code's by a mean 0.004 eV (0.6% of their mean size), and by at most 0.03."], "outcome": "The top is a saddle that was converged on DFT's forces, with a negative curvature along its mode. DFT relaxations from its two sides gave the structures before and after it. Those could stop at 0.05 eV/Å, so either may be a shelf and no true minimum.", "top_above_the_reactants_eV": {"rev-vdW-DF2": -0.13, "r²SCAN+rVV10": -0.15, "optB88-vdW": -0.1, "RPBE": 0.07, "range": "0.22 eV, 196% of their mean size (0.05 eV without RPBE)"}, "reaction_energy_eV": {"rev-vdW-DF2": -1.96, "r²SCAN+rVV10": -2.13, "optB88-vdW": -1.87, "RPBE": -1.82, "range": "0.31 eV, 16% of their mean size (0.26 eV without RPBE)", "signs": "agree"}, "rates": {"about": "By transition-state theory, at kT/h over the highest in free energy of the top and the two sides, with no tunnelling, diffusion or count of equivalent paths. Where two fragments meet, a constant is per site, and is to be multiplied by both coverages. The adsorbate's atoms vibrate harmonically on a rigid slab, with imaginary modes and those under 50 cm⁻¹ raised to that, which understates the entropy of what is loosely bound.", "°C": [200, 300, 400], "forward": {"rev-vdW-DF2_zero_point_change_to_the_top_eV": 0.0, "rev-vdW-DF2_prefactor_over_the_top_at_300_°C_per_s": "3.7e+11", "log10_rate_constant_per_s": {"rev-vdW-DF2": [13.0, 12.8, 12.6], "r²SCAN+rVV10": [13.0, 12.9, 12.7], "optB88-vdW": [12.7, 12.5, 12.3], "RPBE": [10.9, 11.0, 11.1], "range": [2.1, 1.9, 1.6], "range_without_RPBE": [0.3, 0.4, 0.4]}}, "backward": {"rev-vdW-DF2_zero_point_change_to_the_top_eV": -0.17, "rev-vdW-DF2_prefactor_over_the_top_at_300_°C_per_s": "7.9e+12", "log10_rate_constant_per_s": {"rev-vdW-DF2": [-4.9, -1.7, 0.5], "r²SCAN+rVV10": [-6.7, -3.0, -0.6], "optB88-vdW": [-4.3, -1.2, 0.9], "RPBE": [-5.5, -2.2, 0.1], "range": [2.4, 1.8, 1.5], "range_without_RPBE": [2.4, 1.8, 1.5]}}}, "in_rev-vdW-DF2": {"apart": {"hfac*": "O to 1 Rh; C to 1 Rh (×3); O to 2 Rh", "HI*": "I to 1 Rh", "I*": "I to 3 Rh", "Hhfac*": "O to 1 Rh; C to 1 Rh (×3)"}, "along_the_path": {"before": {"eV_against_the_top_on_the_structures_mesh": -0.01, "parting_I15–H16_Å": 1.68, "forming_O1–H16_Å": 2.61, "bonded": "O to 2 Rh; C to 1 Rh (×3); O to 1 Rh; I to 3 Rh"}, "top": {"eV_against_the_top_on_the_structures_mesh": 0.0, "parting_I15–H16_Å": 1.69, "forming_O1–H16_Å": 2.12, "bonded": "O to 2 Rh; C to 1 Rh (×3); O to 1 Rh; I to 2 Rh"}, "after": {"eV_against_the_top_on_the_structures_mesh": -1.45, "parting_I15–H16_Å": 3.51, "forming_O1–H16_Å": 0.98, "bonded": "C to 1 Rh (×3); O to 1 Rh; I to 3 Rh"}}, "at_the_top": {"bonds_to_the_slab_Å": {"O1–Rh(s)": [2.17, 2.3], "C2–Rh(s)": [2.07], "C3–Rh(s)": [2.18], "C5–Rh(s)": [2.2], "O6–Rh(s)": [2.04], "I15–Rh(s)": [2.66, 2.76]}, "own_bonds_Å": {"O1–C2": 1.4, "C2–C3": 1.5, "C3–C5": 1.44, "C5–O6": 1.33, "C5–C7": 1.54, "C7–F8": 1.36, "C7–F9": 1.36, "C7–F10": 1.35, "C2–C11": 1.54, "C11–F12": 1.34, "C11–F13": 1.37, "C11–F14": 1.36, "I15–H16": 1.69}, "bader_charge_e": -0.87, "bader_charges_e": {"O1": -0.94, "C2": 0.45, "C3": -0.1, "C5": 0.63, "O6": -0.98, "C7": 1.74, "F8": -0.61, "F9": -0.64, "F10": -0.64, "C11": 1.73, "F12": -0.63, "F13": -0.65, "F14": -0.62, "I15": 0.28}, "work_function_eV": {"clean": 5.42, "with_it": 5.33}, "d_band_centre_of_the_bonded_atoms_when_clean_eV": -1.77, "largest_move_of_a_slab_atom_Å": 0.24, "wavenumbers_cm-1": "34i 41 45 53 54 60 67 88 95 99 151 182 202 236 240 298 308 348 372 392 433 439 451 465 493 504 536 556 595 654 684 691 763 799 873 960 998 1037 1059 1072 1093 1127 1187 1198 1270 1356 1774 3019", "structure_Å": "O1 0.00 0.00 1.80; C2 -1.32 -0.45 1.95; C3 -2.26 0.71 2.13; H4 -1.81 1.58 2.61; C5 -3.70 0.60 2.23; O6 -4.40 -0.51 2.05; C7 -4.40 1.59 3.17; F8 -4.36 1.11 4.44; F9 -5.71 1.75 2.85; F10 -3.83 2.82 3.19; C11 -1.37 -1.51 3.06; F12 -2.56 -2.11 3.19; F13 -0.44 -2.49 2.86; F14 -1.06 -0.94 4.26; I15 2.95 -2.02 2.39; H16 1.59 -1.07 2.70; Rh(s) 0.83 -0.94 0.03; Rh(s) -0.40 1.39 0.01; Rh(s) -1.81 -1.02 0.02; Rh(s) -3.12 1.35 0.24; Rh(s) -4.50 -0.97 0.07; Rh(s) 3.63 -0.94 0.05; Rh(s) 2.25 -3.32 0.06"}}, "notes": ["Whatever has over nine atoms other than H is in a wider cell than the rest. Each energy is taken against its own cell's clean slab.", "In rev-vdW-DF2, r²SCAN+rVV10, optB88-vdW the top lies below the reactants or the products, so the barrier is only the rise to the higher of those."], "notes_on_the_results": {"doubts": ["The minimum just before the top, with the reactants side by side, lies 0.14 eV below them apart, so the barrier from there is that much higher."]}, "run_times": ["a search for a fragment's poses with the learned potential PET-MAD (114 atoms): 926 s on 16 vCPUs (AMD EPYC).", "a search for a step's saddles with the learned potential PET-MAD (116 atoms): 4,205 s on 16 vCPUs (Intel Xeon).", "rev-vdW-DF2 search for a saddle and its ends in our DFT code, with the learned potential PET-MAD choosing the steps, 2 runs (116 atoms): 1,344 to 2,883 s each on 16 vCPUs (AMD EPYC, Intel Xeon).", "rev-vdW-DF2 relaxation of a slab in our DFT code (100 atoms): 59 s on 16 vCPUs (AMD EPYC).", "rev-vdW-DF2 single point on a slab in our DFT code, with a search for lower electronic states, 2 runs (100 atoms): 37 to 712 s each on 16 vCPUs (AMD EPYC).", "r²SCAN+rVV10 single point on a slab in our DFT code, with a search for lower electronic states, 2 runs (100 to 116 atoms): 352 to 673 s each on 16 vCPUs (AMD EPYC, Intel Xeon).", "optB88-vdW single point on a slab in our DFT code, with a search for lower electronic states, 2 runs (100 to 116 atoms): 75 to 217 s each on 16 vCPUs (AMD EPYC).", "RPBE single point on a slab in our DFT code, with a search for lower electronic states, 2 runs (100 to 116 atoms): 57 to 128 s each on 16 vCPUs (AMD EPYC).", "searches for saddles and their ends with a learned potential, and not DFT (116 atoms): 47 s on one shared H100.", "a run of our DFT code that needed more memory (116 atoms): 413 s on 16 vCPUs (Intel Xeon).", "rev-vdW-DF2 single point on a slab in our DFT code, with a search for lower electronic states (116 atoms): 1,042 s on 32 vCPUs (Intel Xeon).", "rev-vdW-DF2 force constants of an adsorbate by finite differences in our DFT code, 3 runs (116 atoms): 999 to 1,321 s each on 16 vCPUs (AMD EPYC)."]}